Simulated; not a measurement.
{"formula": "YPd3Si2", "space_group": "C2/m", "property": "electric field gradients and quadrupole couplings", "method": {"name": "r²SCAN", "program": "our DFT code", "known_error": "In our tests on 74 crystals, 83 quadrupole couplings of various elements lay typically 10% from the measured ones, and within 25% four times in five, though small ones can be far off."}, "notes": ["The gradients are for atoms at rest. Vzz is the tensor's principal value of largest size. A coupling is the size of eQVzz/h, for the isotope's tabulated quadrupole moment Q (Stone, IAEA, INDC(NDS)-0833, 2021). A site's number counts its element's sites in the structure's order."], "caution": "Some of these results are doubtful; see the notes after them.", "values": {"sites": {"Y1": {"Vzz_1e21_V_per_m2": -7.2, "asymmetry": 0.73}, "Y2": {"Vzz_1e21_V_per_m2": 3.59, "asymmetry": 0.24}, "Pd1": {"Vzz_1e21_V_per_m2": -0.41, "asymmetry": 0.39, "Vzz_axis": "at 22° to its shortest bond (to Si)", "isotope": "105Pd", "quadrupole_coupling_size_MHz": 6.57, "highest_NQR_line_MHz": 1.92}, "Pd2": {"Vzz_1e21_V_per_m2": 2.37, "asymmetry": 0.81, "Vzz_axis": "at 69° to its shortest bond (to Si)", "isotope": "105Pd", "quadrupole_coupling_size_MHz": 37.9, "highest_NQR_line_MHz": 10.3}, "Pd3": {"Vzz_1e21_V_per_m2": -2.44, "asymmetry": 0.56, "Vzz_axis": "at 34° to its shortest bond (to Si)", "isotope": "105Pd", "quadrupole_coupling_size_MHz": 38.9, "highest_NQR_line_MHz": 11.1}, "Pd4": {"Vzz_1e21_V_per_m2": -4.77, "asymmetry": 0.54, "Vzz_axis": "along c", "isotope": "105Pd", "quadrupole_coupling_size_MHz": 76.2, "highest_NQR_line_MHz": 21.8}, "Pd5": {"Vzz_1e21_V_per_m2": -2.97, "asymmetry": 0.12, "Vzz_axis": "at 35° to its shortest bond (to Si)", "isotope": "105Pd", "quadrupole_coupling_size_MHz": 47.4, "highest_NQR_line_MHz": 14.2}, "Si1": {"Vzz_1e21_V_per_m2": -1.36, "asymmetry": 0.28}, "Si2": {"Vzz_1e21_V_per_m2": -0.67, "asymmetry": 0.65}, "Si3": {"Vzz_1e21_V_per_m2": -1.77, "asymmetry": 0.24}}}, "structure": {"cell": {"a": 16.187, "b": 3.967, "c": 9.836, "beta": 108.56}, "sites": [["Y", "2a", 0, 0, 0], ["Y", "4i", 0.1532, 0, 0.6927], ["Pd", "2d", 0, 0.5, 0.5], ["Pd", "4i", 0.0409, 0, 0.3299], ["Pd", "4i", 0.2208, 0, 0.3917], ["Pd", "4i", 0.3213, 0, 0.0394], ["Pd", "4i", 0.3759, 0, 0.8018], ["Si", "4i", 0.2, 0, 0.132], ["Si", "4i", 0.3636, 0, 0.5518], ["Si", "4i", 0.4636, 0, 0.2214]], "relaxed_in": "r²SCAN", "starting_structure": "a calculated one from the Alexandria database"}, "ground_state": {"method": "r²SCAN", "program": "our DFT code", "energy_above_hull_meV_per_atom": 10, "magnetic_order": "none"}, "notes_on_the_results": {"notes": ["At Pd1, a coarser mesh of k-points changes the gradient by 17%.", "By Löwdin's projections, Pd3's d orbitals hold 9.27 electrons, and dxy + dx²−y² − (dxz + dyz)/2 − dz² is +0.04, with z along the axis of Vzz; Pd4's d orbitals hold 9.26 electrons, and dxy + dx²−y² − (dxz + dyz)/2 − dz² is +0.04, with z along the axis of Vzz; Pd5's d orbitals hold 9.26 electrons, and dxy + dx²−y² − (dxz + dyz)/2 − dz² is +0.06, with z along the axis of Vzz. These counts move charge from anions to cations, so they compare only between sites with like neighbours, and to about 0.03 electron. A positive imbalance makes Vzz more positive, but uneven p orbitals, which aren't counted, often outweigh it.", "The gradient at Pd1, Pd2, Pd3, Pd4 and Pd5 is what is left of large parts that cancel. In our repeats of gradients over 0.3 × 10²¹ V/m² that passed our other checks, our DFT code's and VASP's sizes differed by over a quarter at 3 of 36 sites of Pd and 12 of 55 of Pt.", "At Y1, Y2, Si1, Si2 and Si3, a coarser mesh of k-points may change the gradient by up to a quarter, or by 0.04 × 10²¹ V/m² where it is small.", "Where the asymmetry is near 1, Vzz's sign and axis say little."]}, "run_times": {"this_property": ["Our DFT code, r²SCAN single point with electric field gradients, 2 runs (18 atoms): 20 s (375 k-points) and 42 s (756 k-points) on 16 vCPUs (AMD EPYC).", "Our DFT code, r²SCAN single point (18 atoms, 375 k-points): 35 s on 16 vCPUs (AMD EPYC).", "Together these used 26 vCPU-minutes."]}}